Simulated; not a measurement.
{"material": "LaSi on AlGaSb₂(001)", "family": "semiconductors under one contact", "design": {"semiconductor": "AlGaSb2", "face": "(001)", "contact": "LaSi"}, "name": "LaSi on AlGaSb₂(001)", "semiconductor": "AlGaSb2", "semiconductor_face": "(001)", "contact": "LaSi", "contact_structure": "FeB type", "contact_space_group": "Pnma", "spin": "none, so any magnetic order is left out", "terminating_element": null, "segregated_element": null, "method": "Periodic cells of alternating semiconductor and contact, each with two interfaces and its own orientation of the contact, which takes the strain. The learned potential PET-MAD chose each cell's endings and arrangement. Our DFT code then relaxed all but the semiconductor's middle in r²SCAN (PAW, 480 eV). A barrier joins r²SCAN's Fermi level to the bulk's HSE06 band edges through the electrostatic potential in that middle, with spin–orbit coupling in the valence edge. It and the interface energy are means of the cell's two interfaces. The interface energy is against the bulk semiconductor and the strained contact, whose strain energy is the learned potential's, at the chemical potentials given, which are in the middle of any range that is left free, and against the pure element for any added atoms. That with no reservoir has each cell at the potentials that favour it least, of those that the two crystals allow with the difference between the two mixed elements held as given. A relaxation has settled once its forces are under 0.12 eV/Å and the next step promises under 0.03 eV, or once they are under 0.35 eV/Å and two steps have gained under 0.03 eV.", "check_against_measurements": {"summary": "The calculated electron barriers were compared with 84 published values, for cleanly laid metals and a few silicides on 16 semiconductors, and their difference between two semiconductors under one contact was 0.42 eV off (root mean square), or 0.38 eV without two partly finished cases. Diamond, SiC, GaN and ZnO were then set aside, as their barriers had been 0.6 to 1.2 eV off in separate checks of changing the contact, and on the other eleven it was 0.30 eV off, against 0.58 eV for predicting none, with barriers that were 0.16 eV too low on average, and nearly 0.4 eV on ZnS, ZnTe and CdTe. The difference between two contacts on one III–V crystal was worse than predicting none, and so was that between two nitrides or other such compounds on Si or Ge. On Ge, counting a later comparison, six of the seven contacts that were calculated under 0.35 eV measure 0.49 to 0.60. The ordered alloys, InAs, GaSb, AlSb, AlP, BP, BAs, BeTe, CdSe, the polar faces of CdS, compound contacts on any of these but Si and Ge, hole barriers, interface energies and the effect of changing the face are unchecked.", "properties": {"electron barrier": {"bar": "missed, with an error in a change of 0.42 eV, against a bar of 0.40 and 1.50 for predicting no change, once two partly finished cases are counted", "least_change_taken_as_resolved": "0.45 eV"}}, "failed": {"a barrier's change between two contacts on one III–V crystal": "an error in a change of 0.22 eV, against a bar of 0.40 and 0.17 for predicting no change", "a barrier's change between two nitrides or other such compounds on Si or Ge": "an error in a change of 0.36 eV, against a bar of 0.40 and 0.26 for predicting no change"}}, "notes": ["every interface is clean and at 0 K; the search lets the outer 3 to 4 Å of each crystal mix, which for a reactive metal can take up most or all of the contact, as that may be only 11 Å thick", "the search is short and can miss the lowest arrangement, and the barriers have no image lowering or band bending", "the k-mesh is shifted to leave out the zone's centre, so states at a band's very edge aren't sampled; a negative barrier means that the Fermi level lies in the band, and its size is rough", "VASP supplied the band edges' small steps from the k-mesh to the true extrema, and the spin–orbit shift", "the two mixed elements' chemical potentials differ as the energies of formation of AlSb and GaSb do, or as nearly as the contact allows", "AlGaSb₂ is an ordered crystal, which stands for the alloy with equal parts", "a parent compound's calculated gap is 0.2 to 0.4 eV too narrow, so this crystal's is probably narrower than the real alloy's"], "caution": "Some of these results are doubtful; see the notes after them.", "electron_barrier_eV": 0.09, "hole_barrier_eV": 0.76, "hse06_band_gap_eV": 0.85, "interface_energy_J_per_m2": -0.15, "interface_energy_with_no_reservoir_J_per_m2": 0.32, "values_are": "means over the cells", "cells_without_a_result": 0, "barrier_standard_error_eV": 0.14, "barrier_standard_error_is": "from the 0.14 eV by which such a contact's cells usually scatter", "chemical_potentials_against_the_elements_eV": {"Al": -0.3, "Ga": -0.23, "Sb": -0.23, "La": -0.8, "Si": -0.8}, "cells": [{"contact_face": "(100)", "contact_strains_percent": [2.4, 1.5], "area_angstrom2": 76.0, "formula": "Al17Ga17La23Sb36Si18", "electron_barrier_eV": 0.09, "hole_barrier_eV": 0.76, "interface_energy_J_per_m2": -0.15, "rough_electron_barriers_at_the_semiconductors_upper_and_lower_faces_from_the_field_in_its_middle_eV": [-0.01, 0.19], "k_mesh": [4, 2, 1], "largest_force_eV_per_angstrom": 0.093, "relaxation_settled": true, "thickest_mixed_layer_angstrom": 3.1, "contact_atoms": 41, "contact_atoms_over_3.6_angstrom_from_the_semiconductors": 23, "structure_from_the_learned_potential": {"lattice_angstrom": [[4.358, 4.358, 0.0], [-8.716, 8.716, 0.0], [-3.119, 0.901, 41.312]], "species": ["Si", "Si", "Si", "Si", "Si", "Si", "La", "La", "La", "La", "La", "Sb", "Sb", "Sb", "Sb", "Sb", "Al", "Al", "Al", "Al", "Sb", "Sb", "Sb", "Sb", "Ga", "Ga", "Ga", "Ga", "Sb", "Sb", "Sb", "Sb", "Al", "Al", "Al", "Al", "Sb", "Sb", "Sb", "Sb", "Ga", "Ga", "Ga", "Ga", "Sb", "Sb", "Sb", "Sb", "Al", "Al", "Al", "Al", "Sb", "Sb", "Sb", "Sb", "Ga", "Ga", "Ga", "Ga", "Sb", "Sb", "Sb", "Sb", "Al", "Al", "Al", "Al", "Sb", "Sb", "Sb", "Sb", "Ga", "Ga", "Ga", "Ga", "La", "La", "Sb", "Sb", "Sb", "La", "La", "Ga", "Al", "La", "La", "Si", "Si", "Si", "Si", "Si", "Si", "La", "La", "La", "La", "La", "La", "Si", "Si", "Si", "Si", "Si", "Si", "La", "La", "La", "La", "La", "La"], "cartesian_positions_angstrom": [[3.14, 5.256, -16.855], [0.206, 8.222, -16.464], [-2.6, 11.043, -16.457], [0.776, 5.781, -16.201], [-5.044, 11.61, -16.195], [-2.194, 8.635, -16.058], [-1.371, 3.448, -15.109], [-7.413, 9.473, -15.1], [-4.474, 6.388, -14.362], [0.028, 6.515, -13.326], [-4.381, 10.902, -13.291], [1.194, 3.322, -13.002], [3.168, 5.364, -12.926], [-2.191, 8.701, -12.499], [-2.495, 4.674, -12.308], [-6.218, 8.387, -12.297], [-6.752, 10.618, -10.833], [-1.986, 2.47, -10.809], [-2.265, 6.754, -10.676], [-2.083, 10.655, -10.676], [-4.433, 10.927, -9.368], [0.069, 6.51, -9.354], [-0.0, 2.188, -9.1], [-4.356, 6.538, -9.086], [0.022, 8.646, -7.691], [-4.383, 8.795, -7.696], [-0.02, -0.049, -7.684], [0.019, 4.415, -7.675], [-2.179, 8.716, -6.152], [-6.537, 8.716, -6.152], [2.179, 4.358, -6.152], [-2.179, 4.358, -6.152], [-2.179, 6.537, -4.608], [-2.179, 10.896, -4.608], [2.179, 2.179, -4.608], [2.179, 6.537, -4.608], [0.0, 6.537, -3.064], [-4.358, 6.537, -3.064], [-4.358, 10.896, -3.064], [0.0, 2.179, -3.064], [0.0, 8.716, -1.532], [-4.358, 8.716, -1.532], [0.0, 0.0, -1.532], [0.0, 4.358, -1.532], [-2.179, 8.716, 0.0], [-6.537, 8.716, 0.0], [2.179, 4.358, 0.0], [-2.179, 4.358, 0.0], [-2.179, 6.537, 1.544], [-2.179, 10.896, 1.544], [2.179, 2.179, 1.544], [2.179, 6.537, 1.544], [0.0, 6.537, 3.088], [-4.358, 6.537, 3.088], [-4.358, 10.896, 3.088], [0.0, 2.179, 3.088], [0.0, 8.716, 4.62], [-4.358, 8.716, 4.62], [0.0, 0.0, 4.62], [0.0, 4.358, 4.62], [-2.179, 8.716, 6.152], [-6.537, 8.716, 6.152], [2.179, 4.358, 6.152], [-2.179, 4.358, 6.152], [-2.188, 6.501, 7.694], [-2.212, 10.935, 7.648], [2.146, 2.143, 7.686], [2.187, 6.572, 7.692], [-4.363, 10.823, 9.225], [-4.426, 6.413, 9.242], [-0.007, 1.968, 9.286], [0.005, 6.382, 9.278], [1.057, 4.053, 10.576], [-3.586, 8.551, 10.61], [-0.873, 8.543, 10.649], [3.711, 4.144, 11.053], [-2.219, 2.301, 11.817], [-6.751, 6.799, 11.798], [-3.936, 5.017, 12.957], [-4.896, 9.181, 12.978], [0.083, 4.342, 13.119], [-1.775, 7.391, 13.972], [1.0, 1.308, 14.872], [1.964, 5.169, 14.896], [-3.914, 10.797, 14.916], [-5.075, 6.917, 15.41], [-2.133, 3.95, 15.466], [2.978, 3.286, 16.382], [-0.026, 6.179, 16.484], [-2.83, 9.015, 16.507], [-5.281, 9.56, 16.983], [0.542, 3.745, 16.99], [-2.446, 6.6, 17.04], [-0.259, 8.781, 18.21], [-3.127, 11.755, 18.129], [2.71, 5.881, 18.119], [-0.953, 5.155, 19.368], [-3.878, 8.108, 19.382], [1.982, 2.29, 19.317], [1.274, 7.36, 20.538], [-1.678, 10.349, 20.574], [4.206, 4.463, 20.543], [-3.641, 5.452, 21.085], [-6.483, 8.388, 21.127], [-0.665, 2.489, 21.061], [-1.436, 7.708, 22.249], [-4.277, 10.582, 22.348], [1.582, 4.694, 22.244], [-2.092, 4.035, 23.35], [-5.051, 6.961, 23.559], [0.82, 1.096, 23.552]]}, "structure_relaxed_in_r2scan": {"lattice_angstrom": [[4.358, 4.358, 0.0], [-8.716, 8.716, 0.0], [-3.118, 0.928, 41.419]], "species": ["Si", "Si", "Si", "Si", "Si", "Si", "La", "La", "La", "La", "La", "Sb", "Sb", "Sb", "Sb", "Sb", "Al", "Al", "Al", "Al", "Sb", "Sb", "Sb", "Sb", "Ga", "Ga", "Ga", "Ga", "Sb", "Sb", "Sb", "Sb", "Al", "Al", "Al", "Al", "Sb", "Sb", "Sb", "Sb", "Ga", "Ga", "Ga", "Ga", "Sb", "Sb", "Sb", "Sb", "Al", "Al", "Al", "Al", "Sb", "Sb", "Sb", "Sb", "Ga", "Ga", "Ga", "Ga", "Sb", "Sb", "Sb", "Sb", "Al", "Al", "Al", "Al", "Sb", "Sb", "Sb", "Sb", "Ga", "Ga", "Ga", "Ga", "La", "La", "Sb", "Sb", "Sb", "La", "La", "Ga", "Al", "La", "La", "Si", "Si", "Si", "Si", "Si", "Si", "La", "La", "La", "La", "La", "La", "Si", "Si", "Si", "Si", "Si", "Si", "La", "La", "La", "La", "La", "La"], "cartesian_positions_angstrom": [[3.168, 5.273, -16.856], [0.208, 8.215, -16.487], [-2.595, 11.048, -16.485], [0.77, 5.774, -16.212], [-5.03, 11.605, -16.217], [-2.198, 8.618, -16.055], [-1.397, 3.477, -15.149], [-7.387, 9.458, -15.141], [-4.498, 6.341, -14.42], [-0.007, 6.553, -13.39], [-4.353, 10.876, -13.37], [1.216, 3.305, -12.997], [3.15, 5.394, -12.95], [-2.209, 8.702, -12.408], [-2.502, 4.683, -12.298], [-6.22, 8.388, -12.299], [-6.726, 10.588, -10.817], [-2.008, 2.482, -10.813], [-2.295, 6.719, -10.663], [-2.055, 10.697, -10.668], [-4.416, 10.923, -9.346], [0.055, 6.525, -9.333], [-0.004, 2.188, -9.104], [-4.358, 6.545, -9.04], [0.022, 8.649, -7.679], [-4.381, 8.802, -7.683], [-0.024, -0.044, -7.687], [0.024, 4.413, -7.681], [-2.179, 8.716, -6.152], [-6.537, 8.716, -6.152], [2.179, 4.358, -6.152], [-2.179, 4.358, -6.152], [-2.179, 6.537, -4.608], [-2.179, 10.896, -4.608], [2.179, 2.179, -4.608], [2.179, 6.537, -4.608], [0.0, 6.537, -3.064], [-4.358, 6.537, -3.064], [-4.358, 10.896, -3.064], [0.0, 2.179, -3.064], [0.0, 8.716, -1.532], [-4.358, 8.716, -1.532], [0.0, 0.0, -1.532], [0.0, 4.358, -1.532], [-2.179, 8.716, 0.0], [-6.537, 8.716, 0.0], [2.179, 4.358, 0.0], [-2.179, 4.358, 0.0], [-2.179, 6.537, 1.544], [-2.179, 10.896, 1.544], [2.179, 2.179, 1.544], [2.179, 6.537, 1.544], [0.0, 6.537, 3.088], [-4.358, 6.537, 3.088], [-4.358, 10.896, 3.088], [0.0, 2.179, 3.088], [0.0, 8.716, 4.62], [-4.358, 8.716, 4.62], [0.0, 0.0, 4.62], [0.0, 4.358, 4.62], [-2.179, 8.716, 6.152], [-6.537, 8.716, 6.152], [2.179, 4.358, 6.152], [-2.179, 4.358, 6.152], [-2.189, 6.502, 7.704], [-2.225, 10.931, 7.65], [2.136, 2.145, 7.7], [2.182, 6.573, 7.699], [-4.375, 10.806, 9.198], [-4.431, 6.402, 9.218], [-0.019, 1.957, 9.292], [0.007, 6.374, 9.258], [1.038, 4.062, 10.548], [-3.558, 8.519, 10.604], [-0.834, 8.546, 10.654], [3.693, 4.102, 11.021], [-2.228, 2.316, 11.871], [-6.766, 6.779, 11.843], [-3.847, 5.082, 12.88], [-4.93, 9.181, 12.914], [0.073, 4.362, 13.074], [-1.728, 7.413, 13.928], [1.038, 1.385, 14.886], [1.964, 5.153, 14.904], [-3.904, 10.748, 14.912], [-5.084, 6.943, 15.366], [-2.139, 3.943, 15.424], [2.971, 3.284, 16.412], [-0.02, 6.211, 16.482], [-2.792, 9.019, 16.501], [-5.282, 9.567, 16.954], [0.53, 3.778, 16.98], [-2.468, 6.585, 16.985], [-0.229, 8.828, 18.23], [-3.123, 11.802, 18.14], [2.754, 5.899, 18.126], [-0.946, 5.168, 19.344], [-3.857, 8.116, 19.366], [1.987, 2.315, 19.318], [1.259, 7.342, 20.569], [-1.7, 10.332, 20.604], [4.168, 4.434, 20.566], [-3.583, 5.504, 21.146], [-6.447, 8.423, 21.162], [-0.622, 2.542, 21.13], [-1.43, 7.694, 22.298], [-4.294, 10.569, 22.408], [1.564, 4.716, 22.317], [-2.115, 4.018, 23.454], [-5.071, 6.939, 23.624], [0.818, 1.075, 23.614]]}}], "notes_on_the_results": {"notes": ["at electron barriers under 0.15 eV the Fermi level is inside r²SCAN's own conduction band, whose electrons may hold the barrier up", "in its cell the two crystals have mixed, so the interface isn't abrupt: the barrier there is that of the mixed layer found, and not of the contact's own crystal and face, and the interface energy includes the heat of that reaction, as far as this thin cell and short search let it go", "the search could add or remove atoms at the chemical potentials given, as if from a reservoir, and the interface energy includes what that gained; had the two crystals been their only source, with pure elements left over or the alloy's proportions shifted, the same cells would give 0.32 J/m², or less if those elements reacted in turn", "along (001) this ordered alloy is a stack of pure planes, and the search tried only three of each face's four endings, so which parent compound's layer meets the contact, and a surplus of up to a plane, may come from that limit or from only a slight preference"]}, "run_times": ["structure search with the learned potential PET-MAD (111 atoms): 926 s on 16 vCPUs (AMD EPYC).", "r²SCAN relaxation in our DFT code (111 atoms): 134 s on 16 vCPUs (AMD EPYC).", "r²SCAN single point in our DFT code (111 atoms): 520 s on 16 vCPUs (AMD EPYC)."]}